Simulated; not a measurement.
{"formula": "Ca2N", "space_group": "R-3m", "property": "one free layer's structure and bands, and the energy to peel it off the crystal", "method": {"name": "r²SCAN+rVV10", "program": "dft", "known_error": "In our tests its exfoliation energies lay within the wide scatter of measurements for three crystals and 35% under the one measurement for a fourth, and of gapless layers only graphene has been compared, whose work function it put 0.3 eV too low."}, "notes": ["The layer's values leave out spin–orbit coupling.", "The layer was relaxed with about 14 Å of vacuum between its images, keeping its symmetry, and wasn't tested for distortions or unstable vibrations. Its cell is converged to about 0.3% by its stress, with any steps made between relaxations in fixed cells.", "The space group and the ground state are the bulk crystal's, as are the sizes of the errors in the later notes, though their warnings about the method hold for the layer too."], "caution": "Some of these results are doubtful; see the notes after them.", "structure": {"free_layer": {"layer_group_in_its_standard_setting": "p-3m1", "cell": {"a": 3.593, "b": 3.593, "gamma": 120.0}, "columns": ["element", "x", "y", "height_Å"], "atoms": [["Ca", 0.3333, 0.6667, -1.249], ["Ca", 0.6667, 0.3333, 1.249], ["N", 0.0, 0.0, 0.0]], "relaxed_in": "r²SCAN+rVV10"}, "bulk_crystal": {"cell": {"a": 3.58, "c": 19.205}, "sites": [["Ca", "6c", 0, 0, 0.2685], ["N", "3a", 0, 0, 0]], "relaxed_in": "r²SCAN+rVV10", "starting_structure": "a measured one from the Crystallography Open Database"}}, "values": {"exfoliation_energy_meV_per_Å2": 77.0, "exfoliation_energy_meV_per_atom": 285, "layer_band_gap_eV": 0.0, "layer_states_at_fermi_level_per_eV_per_atom": 0.49, "layer_work_function_eV": 3.77, "layer_magnetic_order": "none", "layer_thickness_between_outermost_nuclei_Å": 2.5, "layer_strain_when_freed_percent": 0.4, "layer_spacing_in_the_crystal_Å": 6.4, "shortest_contact_between_layers_Å": 4.42}, "ground_state": {"method": "r²SCAN+rVV10", "program": "dft", "energy_above_hull_meV_per_atom": 0, "magnetic_order": "none"}, "notes_on_the_results": {"notes": ["The shortest contact between the crystal's layers is Ca–Ca, which may be partly a chemical bond, unlike those in the van der Waals crystals of our tests."]}, "run_times": {"this_property": ["r²SCAN+rVV10 single point, 5 runs (3 atoms): from 4 s (256 k-points, cell with vacuum) to 23 s (2,816 k-points) on 4 vCPUs, summing to 46 s.", "r²SCAN+rVV10 single point (3 atoms, 2,816 k-points): 6 s on 16 vCPUs (AMD EPYC).", "r²SCAN+rVV10 relaxation in a fixed cell, 3 runs (3 atoms, 256 k-points, cell with vacuum, 3 steps): 12 to 29 s each on 4 vCPUs (AMD EPYC), summing to 54 s.", "r²SCAN+rVV10 single point with band energies (3 atoms, 256 k-points, bands at 138 k-points, cell with vacuum): 9 s on 4 vCPUs (AMD EPYC).", "Together these used 8.9 vCPU-minutes."]}}